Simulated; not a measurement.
{"formula": "PbBi6O4(PO4)4", "space_group": "P-1", "property": "effective masses", "method": {"name": "r²SCAN without spin–orbit coupling or phonons, as the bare bands' conductivity masses, averaged over each edge's carriers at 300 K", "program": "The DFT code and BoltzTraP2 26.3.1"}, "notes": ["A carrier's mass is the harmonic mean over directions.", "The distance to the next band is the least at one k-point, among the states within 0.1 eV of the edge.", "Spin–orbit coupling on its heavy atoms can change the masses markedly.", "Coordinates of k are in the reciprocal axes of the conventional cell.", "The remaining notes are on the crystal's structure and ground state.", "With spin–orbit coupling a gap in r²SCAN is usually too narrow, so it needn't be nearer the real one than the gap without."], "caution": "Some of these results are doubtful; see the notes after them.", "values": {"electron_mass_mₑ": 1.3, "electron_masses_by_direction_mₑ": {"at 15° from the normal to the ab plane": 0.68, "at 26° from the normal to the bc plane": 1.6, "at 10° from b": 4.7}, "electron_density_of_states_mass_mₑ": 1.9, "effective_density_of_conduction_states_at_300_K_per_cm3": 6.5e+19, "conduction_bottom_at": "zone-boundary point k = (0.5, −0.5, 0)", "distance_to_the_next_conduction_band_eV": 0.33, "hole_mass_mₑ": 4.7, "hole_masses_by_direction_mₑ": {"at 12° from the normal to the bc plane": 3.6, "at 22° from [01−1]": 3.9, "at 11° from [011]": 9.6}, "hole_density_of_states_mass_mₑ": 4.5, "effective_density_of_valence_states_at_300_K_per_cm3": 2.4e+20, "valence_top_at": "zone-boundary point k = (0.5, 0, −0.5)", "distance_to_the_next_valence_band_eV": 0.03}, "structure": {"cell": {"a": 6.999, "b": 7.636, "c": 9.217, "alpha": 107.31, "beta": 93.13, "gamma": 112}, "sites": [["Pb", "1a", 0, 0, 0], ["Bi", "2i", 0.1952, 0.6944, 0.6726], ["Bi", "2i", 0.3307, 0.124, 0.5088], ["Bi", "2i", 0.4378, 0.7904, 0.085], ["P", "2i", 0.0473, 0.2691, 0.7566], ["P", "2i", 0.3478, 0.4016, 0.259], ["O", "2i", 0.0458, 0.7874, 0.4157], ["O", "2i", 0.1258, 0.827, 0.1593], ["O", "2i", 0.1319, 0.2673, 0.2812], ["O", "2i", 0.1484, 0.5002, 0.8328], ["O", "2i", 0.2113, 0.178, 0.7589], ["O", "2i", 0.3266, 0.9043, 0.9], ["O", "2i", 0.3564, 0.332, 0.0857], ["O", "2i", 0.3778, 0.6232, 0.3164], ["O", "2i", 0.4437, 0.9697, 0.6339], ["O", "2i", 0.4805, 0.6219, 0.6455]], "relaxed_in": "r²SCAN", "starting_structure": "a measured one from the Crystallography Open Database"}, "ground_state": {"method": "r²SCAN", "program": "dft", "energy_above_hull_meV_per_atom": 0, "magnetic_order": "none"}, "notes_on_the_results": {"notes": ["The remaining notes are on the crystal's structure and ground state.", "Without spin–orbit coupling, a wide gap in r²SCAN of an oxide of Bi is typically within about 10% of the measured edge of absorption."], "on_the_method": {"known_error": "We have no test on bands as narrow as its holes', whose masses depend strongly on the functional, and whose real carriers often hop as small polarons."}}, "run_times": {"this_property": ["r²SCAN single point with band energies, 5 runs (31 atoms, 24 k-points): from 21 s (bands at 61 k-points) to 44 s (bands at 320 k-points) on 16 vCPUs (AMD EPYC), summing to 2.9 min.", "BoltzTraP2, band interpolation and Boltzmann transport (31 atoms, 7 bands, 570 irreducible k-points): 6 s on 4 vCPUs (AMD EPYC).", "Together these used 47 vCPU-minutes."]}}